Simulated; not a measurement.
{"formula": "Na2ScTiS4", "space_group": "P2/m", "property": "a calculation that gave no result", "of": {"calculation": "a calculation of field gradients", "settings": {"element": "Na", "spin_orbit": false}}, "method": {"name": "a calculation of field gradients, for the crystal as relaxed in r²SCAN", "program": "dft"}, "notes": ["The remaining notes are on the crystal's structure and ground state.", "r²SCAN can choose the wrong magnetic order, or give one to a crystal that really has none."], "caution": "The crystal's structure or ground state is in some doubt; see the notes after the results.", "structure": {"cell": {"a": 6.4, "b": 3.691, "c": 6.896, "beta": 107.91}, "sites": [["Na", "1a", 0, 0, 0], ["Na", "1e", 0.5, 0.5, 0], ["Sc", "1f", 0, 0.5, 0.5], ["Ti", "1g", 0.5, 0, 0.5], ["S", "2m", 0.2454, 0, 0.7163], ["S", "2n", 0.268, 0.5, 0.2876]], "relaxed_in": "r²SCAN", "starting_structure": "a calculated one from the Alexandria database"}, "ground_state": {"method": "r²SCAN", "program": "dft", "energy_above_hull_meV_per_atom": 17, "magnetic_order": "antiferromagnetic"}, "notes_on_the_results": {"notes": ["The electrons settled in another state when they were calculated again.", "The remaining notes are on the crystal's structure and ground state.", "Calculated moments can open a gap as narrow as this crystal's in one that is really a metal, as r²SCAN's do in TaSe₂, though a real gap may also be wider."]}, "run_times": {"this_calculation": ["r²SCAN single point with electric field gradients, 2 runs (16 atoms, 120 k-points, spin-polarised): 57 to 64 s each on 16 vCPUs (Intel Xeon)."]}}